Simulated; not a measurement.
{"formula": "Hf2TcRu", "space_group": "Fm-3m", "property": "optical response and colour of a metal", "method": {"name": "r²SCAN", "program": "dft", "known_error": "In our tests on 21 metals, its reflectance near 633 nm missed the measured one by 4 percentage points in the median, but by 19 to 28 in copper, TiN and AuAl₂, and in an earlier test by 38 in VN."}, "notes": ["The spectrum is that of independent particles, without local fields or spin–orbit coupling. The free electrons' damping isn't calculated, but taken as 0.1 eV. The transitions between bands are smeared by 0.1 eV, and their lifetimes, which would smooth peaks and dips, are left out.", "A reflectance is a flat surface's at normal incidence, and the colour is that of its mirror reflection in daylight. They and ε are means over polarisations. The film is free-standing and has that mean ε, and the sunlight is AM1.5G. The sphere is far smaller than the wavelength, and a value for a range is a mean over photon energy.", "The lowest plasmon is taken as the first energy at which ε₁ rises through zero with an ε₂ under 2, or under 5 if that zero is sharp. The strongest peak of energy loss can lie far higher. Over 8 eV ε₁ often grazes zero, so the plasmon can be many eV wide, and another zero could have counted. Its energy hasn't been tested against measurement."], "values": {"unscreened_plasma_energy_of_free_electrons_eV": 6.24, "lowest_plasmon_eV": 11.97, "interband_onset_eV": null, "reflectance_percent": {"450 nm": 50, "550 nm": 52, "633 nm": 46, "650 nm": 45}, "permittivity_at_633_nm": {"ε1": 18, "ε2": 16}, "interband_ε2": {"0.5 eV": 14, "0.75 eV": 10, "1 eV": 7.7, "1.25 eV": 7.3, "1.5 eV": 6.1, "2 eV": 16, "3 eV": 21, "5 eV": 14}, "colour_CIELAB": {"L*": 77, "a*": -4, "b*": 1, "C*": 4}, "sunlight_absorbed_by_an_opaque_piece_percent": 46, "daylight_through_a_10_nm_film_percent": 19, "absorption_of_a_small_sphere_in_water_um2_per_um3": {"400 to 700 nm": 8.1, "700 to 1350 nm": 8.4}, "mean_interband_ε2_from_800_to_2500_nm": 8.4}, "structure": {"cell": {"a": 6.473}, "sites": [["Hf", "8c", 0.25, 0.25, 0.25], ["Tc", "4a", 0, 0, 0], ["Ru", "4b", 0.5, 0.5, 0.5]], "relaxed_in": "r²SCAN", "starting_structure": "a calculated one from the Materials Project"}, "ground_state": {"method": "r²SCAN", "program": "dft", "energy_above_hull_meV_per_atom": 0, "magnetic_order": "none"}, "notes_on_the_results": {"notes": ["The mean ε₁ first rises through zero at 1.35 eV, but with an ε₂ of 8.5 that is too damped to count as a plasmon. The lowest zero that is sharp, or has little loss, is the plasmon at 11.97 eV.", "Up to 8 eV, the mean ε₂ of the transitions between bands has local peaks of 24 at 2.3 eV, 25 at 3.5 eV and 12 at 6.6 eV. It is already over 1 at 0.3 eV, the lowest energy that is looked at, so no onset is given. A clear window, in which it stays under 1 just above the plasmon, is looked for only where the plasmon lies under 5 eV.", "Between 0.5 and 5 eV, a small sphere of it in water absorbs with its most prominent peak at 1.30 eV, where its cross-section for each volume is 15 μm² per μm³ and ε is −1.9 + 8.9i. By 5 eV that cross-section has risen further, to 39. The sphere's plasmon needs ε₁ near −3.5 and a small ε₂."]}, "run_times": {"this_property": ["r²SCAN single point with independent-particle optics (4 atoms, 1,024 k-points, 83 bands, k·p interpolation between the k-points): 33 s on 4 vCPUs (Intel Xeon)."]}}